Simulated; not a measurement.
{"formula": "Mg3IrIn3Ge2", "space_group": "P-62m", "property": "orbital make-up of the electronic states", "method": {"name": "r²SCAN, with Löwdin's projections of the states", "program": "our DFT code", "known_error": "In our tests on 61 crystals, our DFT code and VASP agreed within 0.05 eV on a centre and 1 point on a share nine times in ten, but another choice of orbitals often changes a share by 10 to 60% of itself, and typically moves a centre by 0.1 eV, or by 0.3 for an early metal's d and 0.7 for a metal's p."}, "notes": ["Our DFT code projects the states on free atoms' orbitals, made orthogonal by Löwdin's method, and our own script averages over energy, so counts and shares are approximate.", "A shell's centre is the mean energy of the middle 80% of its filled states, over all its element's atoms, and its marks are the means around their 10% and 90% points. Its count includes its share of the bonds, so a formally empty shell has one too.", "Energies are from the Fermi level, and states are counted down to −12 eV, or −17 for In 5s, In 5p, Ge 4s and Ge 4p. A shell may have gaps between its marks, so its centre is a mean and needn't be a level. Weight in a distant band can pull a mark far out, and the centre too.", "Densities of states are of both spins, and are converged to about 5%, except beside narrow peaks and in dips. Those at the Fermi level are averaged over about 0.1 eV, so beside a steep edge they take in its tail.", "The rest of the states lies in shells that aren't named, such as most elements' outer s, or in no orbital, as between the atoms. Most metals' empty p shells aren't projected on, so their neighbours' counts and shares take in part of that weight.", "These states are calculated without spin–orbit coupling, which would split In 5p and Ir 5d."], "structure": {"cell": {"a": 7.302, "c": 3.981}, "sites": [["Mg", "3f", 0.3811, 0, 0], ["Ir", "1a", 0, 0, 0], ["In", "3g", 0.7436, 0, 0.5], ["Ge", "2d", "1/3", "2/3", 0.5]], "relaxed_in": "r²SCAN", "starting_structure": "a calculated one from the Alexandria database"}, "values": {"filled_shells": {"Ir 5d": {"electrons_per_atom": 8.3, "centre_eV": -2.4, "lower_mark_eV": -4.0, "upper_mark_eV": -1.1}, "In 5s": {"electrons_per_atom": 1.2, "centre_eV": -5.97, "lower_mark_eV": -9.6, "upper_mark_eV": -1.7}, "In 5p": {"electrons_per_atom": 2.3, "centre_eV": -3.72, "lower_mark_eV": -8.6, "upper_mark_eV": -0.7}, "Ge 4s": {"electrons_per_atom": 1.5, "centre_eV": -8.33, "lower_mark_eV": -10.3, "upper_mark_eV": -3.3}, "Ge 4p": {"electrons_per_atom": 3.5, "centre_eV": -2.64, "lower_mark_eV": -6.2, "upper_mark_eV": -0.5}}, "states_at_the_fermi_level_per_eV_per_atom": 0.33, "mean_states_per_eV_per_atom_in_ranges_from_the_fermi_level": {"−1.5 to 0 eV": 0.46, "−0.3 to 0 eV": 0.48, "0 to 0.3 eV": 0.25, "0 to 1.5 eV": 0.24}, "shares_at_the_fermi_level_percent": {"Ge 4p": 44, "In 5p": 27, "Ir 5d": 9, "In 5s": 6, "Ge 4s": 1, "the rest": 13}, "states_at_the_fermi_level_per_eV_per_atom_of_its_element": {"Ir 5d": 0.27, "In 5s": 0.061, "In 5p": 0.26, "Ge 4s": 0.019, "Ge 4p": 0.64}}, "ground_state": {"method": "r²SCAN", "program": "our DFT code", "energy_above_hull_meV_per_atom": 77, "magnetic_order": "none"}, "notes_on_the_results": {"notes": ["Within 1.5 eV of the Fermi level the density of states, per eV and atom and averaged over about 0.1 eV, is highest (0.61) at −1.30 eV. Within 1.5 eV of the Fermi level it is lowest (0.10) at +0.85 eV."]}, "run_times": {"this_property": ["Our DFT code, r²SCAN single point with density of states (9 atoms, 324 k-points, 2,057-point k-mesh for the density of states): 18 s on 16 vCPUs (AMD EPYC)."]}}